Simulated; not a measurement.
{"formula": "MnHfTe4", "space_group": "P2/m", "property": "relaxed structure and formation energy", "method": {"name": "r²SCAN+rVV10", "program": "dft", "known_error": "On layered crystals in our tests, it missed measured formation enthalpies by 0.08 eV per atom and volumes by 1.9% on average. Its competing phases and elements may have used any of our builds. Put on one zero, their energies agreed within 0.13 meV per atom in nine of ten, but about one magnetic run in fifty ended in another state."}, "notes": ["A learned potential took the relaxation's first steps, and DFT finished it. No distortion of lower symmetry was looked for, except any that an order of spins or orbitals brings, so the crystal may be unstable against one.", "The values with spin–orbit coupling rest on a further run, with no atom moved and the spins started along c. All the others leave it out.", "The hull is built from a list of measured and predicted phases of these elements, in the same method. Most of those were relaxed by a learned potential and then loosely by DFT, which in a few left the potential's cell as it was.", "In our tests the cohesive energies of 22 transition metals missed by 0.4 eV per atom on average, and a compound carries its elements' errors in proportion.", "The states at the Fermi level are averaged over about 0.1 eV.", "A label such as Te1 counts that element's sites, in the structure's order.", "Our list of phases has no other structure of this formula, so none was compared.", "r²SCAN+rVV10 can give a metal moments that are too large, or that the real one lacks, and can choose the wrong order."], "values": {"formation_energy_eV_per_atom": -0.646, "energy_above_hull_meV_per_atom": 50, "cohesive_energy_eV_per_atom": 4.01, "band_gap_eV": 0.0, "states_at_fermi_level_per_eV_per_atom": 0.44, "unenhanced_sommerfeld_coefficient_mJ_per_K2_per_mol_of_atoms": 1.05, "density_g_per_cm3": 7.12, "volume_Å3_per_atom": 28.92, "magnetic_order": "ferromagnetic", "kind_of_order_is_decided_in_this_method": true, "net_moment_μB_per_formula_unit": 3.22, "formation_energy_with_spin_orbit_eV_per_atom": -0.649, "band_gap_with_spin_orbit_eV": 0.0, "states_at_fermi_level_with_spin_orbit_per_eV_per_atom": 0.43, "dimensions_of_bonding": 2, "is_polar": false, "nearest_neighbours_Å": {"Mn–Te": 2.74, "Hf–Te": 2.84}, "neighbours": {"Mn": "6 Te (4 at 2.74 and 2 at 2.81 Å) [MnTe₆ octahedron, angles 86 to 94°]", "Hf": "6 Te (2 at 2.84 and 4 at 2.87 Å) [HfTe₆ octahedron, angles 87 to 93°]", "Te1": "1 Mn at 2.81 Å and 2 Hf at 2.87 Å", "Te2": "2 Mn at 2.74 Å and 1 Hf at 2.84 Å"}, "shortest_distances_of_other_pairs_Å": {"Mn–Hf": 3.9, "Mn–Mn": 3.95, "Hf–Hf": 3.95}, "lowest_mixture_of_other_formulas": [{"formula": "HfTe2", "space_group": "P-3m1", "share_of_atoms": 0.5, "formation_energy_eV_per_atom": -0.981, "structure_is_from": "the Materials Project"}, {"formula": "MnTe2", "space_group": "P-3m1", "share_of_atoms": 0.5, "formation_energy_eV_per_atom": -0.41, "structure_is_by_analogy": true}], "energy_above_that_mixture_meV_per_atom": 50}, "structure": {"cell": {"a": 6.734, "b": 3.945, "c": 6.532, "beta": 91.16}, "sites": [["Mn", "1a", 0, 0, 0], ["Hf", "1e", 0.5, 0.5, 0], ["Te", "2m", 0.3232, 0, 0.7347], ["Te", "2n", 0.1565, 0.5, 0.2463]], "relaxed_in": "r²SCAN+rVV10", "before_relaxation": {"source": "a calculated one from the Alexandria database", "space_group": "P2/m", "cell": {"a": 6.697, "b": 3.879, "c": 7.117, "beta": 90.82}, "sites": [["Mn", "1a", 0, 0, 0], ["Hf", "1e", 0.5, 0.5, 0], ["Te", "2m", 0.3171, 0, 0.7533], ["Te", "2n", 0.1536, 0.5, 0.2321]]}}, "notes_on_the_results": {"notes": ["Through its 6 Te, Mn shares edges with 2 Mn and 4 Hf. Through its 6 Te, Hf shares edges with 4 Mn and 2 Hf.", "The strongest bonds, judged by their lengths, form layers, and the shortest contact between those is Te–Te at 3.90 Å.", "The formation energy is relative to antiferromagnetic δ-Mn (lower in r²SCAN+rVV10 than its usual form), hcp Hf and trigonal Te.", "The MnTe₂ in the mixture lies 5 meV per atom below a measured form, which is in space group Pa-3 (COD 1011352)."]}, "run_times": {"relaxation_and_ground_state": ["The learned potential PET-OMat, first guess at the structure, which DFT may not use (6 atoms): 9 s on 4 vCPUs (AMD EPYC).", "r²SCAN+rVV10 single point, 3 runs (6 atoms, spin-polarised): from 12 s (48 k-points) to 16 s (168 k-points, light settings) on 4 vCPUs (AMD EPYC), summing to 43 s.", "r²SCAN+rVV10 single point, 15 runs (spin-polarised, light settings): from 7 s (6 atoms, 192 k-points) to 23 s (24 atoms, 48 k-points) on 16 vCPUs (AMD EPYC), summing to 3.0 min.", "r²SCAN+rVV10 relaxation, 9 runs (spin-polarised): from 13 s (6 atoms, 216 k-points, 2 steps) to 1.7 min (12 atoms, 256 k-points, 7 steps) on 16 vCPUs (AMD EPYC), summing to 8.2 min.", "r²SCAN+rVV10 single point with band energies (6 atoms, 512 k-points, bands at 361 k-points, spin-polarised): 31 s on 16 vCPUs (AMD EPYC).", "r²SCAN+rVV10 single point with density of states (6 atoms, 128 k-points, 1,024-point k-mesh for the density of states, spin-polarised): 14 s on 16 vCPUs (AMD EPYC).", "r²SCAN+rVV10+SOC single point with density of states (6 atoms, 128 k-points, 1,024-point k-mesh for the density of states): 47 s on 16 vCPUs (AMD EPYC).", "Together these used 3.4 vCPU-hours."]}}